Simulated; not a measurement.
{"formula": "Ba2Ag2NiO2Se2", "space_group": "I4/mmm", "property": "refractive index and optical absorption", "method": {"name": "r²SCAN by independent particles, moved to HSE06's gap, without excitons, local fields, phonons or spin–orbit coupling", "program": "dft", "known_error": "We have no test on magnets, and in our tests on 54 other crystals with direct gaps over 1.2 eV, it missed the refractive index measured below the gap by 3% on average."}, "notes": ["HSE06 can hold up moments and open a false gap in a compound that is really a metal, as many with one d electron or a mixed valence are.", "The onsets share the error of HSE06's gap. In our tests on 44 magnetic insulators of 3d metals, HSE06 missed the measured gap, mostly an edge of absorption, by 0.7 eV on average, and was usually too wide.", "The remaining notes are on the crystal's structure and ground state.", "r²SCAN can choose the wrong magnetic order, or give one to a crystal that really has none."], "caution": "Some of these results are doubtful; see the notes after them.", "values": {"refractive_index_at_long_wavelengths": 2.55, "electronic_permittivity": 6.48, "refractive_index_at_589_nm": 2.9, "refractive_index_at_589_nm_by_polarisation": {"across c": 2.56, "along c": 3.48}, "birefringence_at_long_wavelengths": 0.298, "birefringence_at_589_nm": 0.932, "abbe_number": null, "onset_of_direct_absorption_at_1_per_μm_eV": 1.54, "onset_above_band_gap_eV": 0.02, "onset_of_direct_absorption_at_10_per_μm_eV": 2.36, "direct_absorption_at_589_nm_per_μm": 2.5, "efficiency_of_an_ideal_solar_cell_0.5_μm_thick_by_direct_absorption_percent": 28.6}, "structure": {"cell": {"a": 4.219, "c": 20.015}, "sites": [["Ag", "4d", 0, 0.5, 0.25], ["Ba", "4e", 0, 0, 0.4143], ["Ni", "2a", 0, 0, 0], ["O", "4c", 0, 0.5, 0], ["Se", "4e", 0, 0, 0.161]], "relaxed_in": "r²SCAN", "starting_structure": "a calculated one from the Open Quantum Materials Database"}, "ground_state": {"method": "r²SCAN", "program": "dft", "energy_above_hull_meV_per_atom": 62, "magnetic_order": "antiferromagnetic"}, "notes_on_the_results": {"notes": ["Every transition is moved up by 0.99 eV, which makes the least direct gap 1.52 eV, as in HSE06. That is also its band gap.", "The transition across r²SCAN's least direct gap is weak: its Kane energy 2|p|²/m is 0.44 eV, as a mean over polarisations (0.67 across c and 0.00 along c). That is summed over the 2 transitions within about 0.03 eV of the lowest. The first transition at that point whose mean Kane energy is 1 eV or more lies 0.87 eV higher.", "Some polarisation reaches 1 per μm at 1.52 eV, and at 1.79 eV all of them do, a spread of 0.27 eV. By axis, it is first reached at 1.52 eV across c and 1.79 eV along c.", "Up to 9 eV, the mean ε₂, smoothed, has peaks of 3.9 at 2.5 eV, 5.7 at 4.7 eV, 7.6 at 6.6 eV and 6.8 at 8.4 eV.", "Light of 589 nm lies above the direct gap, so the index there is the real part of a complex one, which we haven't tested and which can change fast with the wavelength. The mean index doesn't rise from 656 nm to 486, where it is 2.76 and 2.72, so it has no Abbe number.", "Sunlight (AM1.5G) offers 28.4 mA/cm² above the band gap of 1.52 eV, of which a film 500 nm thick on a mirror, with no reflection at its front, absorbs 25.5. With only the radiative loss of a perfect absorber with that gap, a film's efficiency would be 28.6%. That is as uncertain as the absorption near the edge.", "The shift exceeds the gap that it corrects, so the strength of the absorption near the edge is uncertain. Where that absorption is strong, the index is uncertain too, even at long wavelengths. In a magnet one shift for all transitions is crude, and those within an ion's own shell, which colour many such crystals, are missing.", "The order of its spins splits polarisations that the given structure makes alike, so the spread of the onsets is unsure, and the birefringence may owe something to that order.", "The remaining notes are on the crystal's structure and ground state.", "Without a U, the gap in r²SCAN of a compound with moments on an open d shell can be several times too narrow."]}, "run_times": {"this_property": ["HSE06 single point with band energies (18 atoms, 20 k-points, bands at 1 k-point, spin-polarised): 3.2 min on 16 vCPUs (AMD EPYC).", "r²SCAN single point with independent-particle optics, 2 runs (18 atoms, 128 k-points, spin-polarised): 43 s (1 k-point for the optics, 56 empty bands) and 15 min (99 empty bands) on 16 vCPUs (AMD EPYC).", "Together these used 5.0 vCPU-hours."]}}